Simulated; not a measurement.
{"formula": "HfPdSi", "space_group": "Pnma", "property": "band gap", "method": {"name": "HSE06, without phonons or spin–orbit coupling, but for the values that name the coupling", "program": "dft", "known_error": "In our tests HSE06 closed several narrow gaps, of up to 0.3 eV, and an optical one of 0.75 eV. A zero can also be false where the real crystal has a lower symmetry."}, "caution": "The crystal's structure or ground state is in some doubt; see the notes after the results.", "structure": {"cell": {"a": 6.572, "b": 3.869, "c": 7.563}, "sites": [["Hf", "4c", 0.0274, 0.25, 0.1792], ["Pd", "4c", 0.1425, 0.25, 0.5621], ["Si", "4c", 0.2587, 0.25, 0.876]], "relaxed_in": "r²SCAN", "starting_structure": "a measured one from the Crystallography Open Database"}, "values": {"band_gap_eV": 0.0, "band_gap_with_spin_orbit_eV": 0.0}, "ground_state": {"method": "r²SCAN", "program": "dft", "energy_above_hull_meV_per_atom": 0, "band_gap_eV": 0.0, "band_gap_with_spin_orbit_eV": 0.0, "magnetic_order": "none"}, "notes_on_the_results": {"notes": ["The valence and conduction bands overlap, by at least 0.37 eV.", "When HSE06 is made self-consistent with spin–orbit coupling, any gap is still under 0.05 eV.", "The remaining notes are on the crystal's structure and ground state.", "Learned potentials relaxed some other structures of this formula and put them higher, and DFT didn't calculate them, so one may still be lower."]}, "run_times": {"this_property": ["HSE06 single point with band energies (12 atoms, 72 k-points, bands at 8 k-points): 3.0 min on 16 vCPUs (AMD EPYC).", "HSE06+SOC single point with band energies (12 atoms, 72 k-points, bands at 3 k-points): 8.7 min on 32 vCPUs (AMD EPYC).", "Together these used 5.4 vCPU-hours."]}}